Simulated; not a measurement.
{"property": "binding of a point defect to a dislocation", "host": "ZnSe", "host_structure": "zinc-blende", "dislocation": "perfect screw dislocation", "burgers_vector": "1/2⟨110⟩, 4.01 Å long", "line": "⟨110⟩", "form": "another bonding, which relaxed from the start 'glide set, reconstructed with a double period'", "defect": "Hg in place of Zn", "series": ["Substitutes for Zn, and its vacancy, at the perfect screw dislocation (glide set) in ZnSe, by defect", "Hg in place of Zn at the dislocations of ZnSe, by dislocation"], "definition": "The defect's energy in the perfect crystal less that at its best place found at the core, each over the same cell without it, so that a positive value means attraction. The defect is defined by the atoms added and removed, and may take any shape. The main value has the Fermi level at the middle of each method's own gap, and on each side the charge that HSE06 makes stable there, among those found. The cores' own bands keep their filling.", "cell": "A periodic cell of 576 atoms, 16.0 Å long along the line, has two straight dislocations of opposite sign. Each lies 20 Å from the nearest other, and the cell was strained to cancel its mean stress, except along the line. They were begun undissociated, and the cell is too small for widely split partials. One dislocation takes the defect.", "method": "Plane-wave PAW DFT in our DFT code, at 0 K, with no vibrations or spin–orbit coupling. Every run has a cutoff of 330 eV (the middle of its fade, and below the program's default for many elements), with our DFT code's larger frozen core for Se, and Gaussian smearing of 0.01 eV. r²SCAN relaxed the structures, at its own lattice. The values in HSE06 and a dielectric-dependent r²SCAN hybrid (15.6% exact exchange, which is 1/ε∞ in r²SCAN) are single points on those. Each supercell's energy follows our DFT code's search for lower electronic states, magnetic ones included. The reference is a perfect supercell of 576 atoms with the same length along the line. Forces are under 0.02 eV/Å, at the k-point (¼, ¼, ¼). Charged cells have Kumagai and Oba's correction, with r²SCAN's static permittivity (a mean of 9.5), and the two cells are aligned by the potential at the atoms farthest from the cores. A charge counts only where our own test finds its carriers bound to the defect, and not spread through the cell or along a core. A carrier that only a hybrid's own relaxation would trap is missed.", "search": "At the core the learned potential PET-MAD made 56 relaxations, from unlike sites and from random leaps. At each charge of the main search another learned potential relaxed 36 starts. DFT relaxed 27 structures: the lowest of those and some sites picked for their strain or bonding, and at other charges its own lowest and some with a bond opened. The perfect crystal was searched likewise, with 4 in DFT.", "known_errors": "This kind of calculation missed its small check against measurements. In Si, r²SCAN binds neutral O 44% and neutral B 90% more strongly than measured, and neutral Au 53% more weakly, though measurements average over sites. A weaker check of sites, mostly against images of nitride alloys, passed with 9 of 10: in eight cases in GaN, AlN and diamond (four from one experiment) r²SCAN puts the solute on the observed side of the core, as its size alone would, and in GaN it picks the dislocation that gathers more Al, but not the one that gathers more Mg. Binding energies in other hosts, and the charge levels, are unchecked. In 15 repeats, a cell with 1.8 times the atoms changed r²SCAN's binding by 0.025 eV (3%) on average, and by up to 0.08 eV (20%) for a charged dopant in GaAs. In 5, a longer line changed it by 0.016 eV (1%) on average. In 29 random cases, two searches from different seeds, one twice as wide and neither with exchanges of atoms, gave main values within 0.05 eV in 25. For a vacancy and an interstitial in SiC they differed by 0.6 and 0.7 eV (19 and 66%). In 6 cases the energy at some charge differed by over 0.1 eV, so the other charges and the levels are less sure. On 67 bindings in 14 semiconductors, r²SCAN in VASP differed by 0.024 eV (2%) on average, and at most by 0.18 eV (43%), for Cu in InP. That leaves out five in which VASP ended in another spin state, and those in which it gave no value. In 58 tests of r²SCAN, PBEsol and RPBE on small cells, these settings gave forces within 0.5% of those at 600 eV with the default cores.", "doubts": ["Some of these results are doubtful; see the notes after them."], "charge": {"at_the_core": 0, "in_the_perfect_crystal": 0}, "binding_energy_eV": {"r²SCAN": 0.35, "dielectric-dependent r²SCAN hybrid": 0.31}, "by_charge": {"+2": {"r²SCAN at the core": "4 Se at 2.64–2.78 Å, 0.0 μB, but not stable while the clean core is neutral, so the core itself may hold these carriers", "r²SCAN in the perfect crystal": "leaves holes in a band"}, "+1": {"r²SCAN at the core": "4 Se at 2.60–2.84 Å, 1.0 μB, but not stable while the clean core is neutral, so the core itself may hold these carriers", "r²SCAN in the perfect crystal": "not calculated"}, "0": {"r²SCAN at the core": "4 Se at 2.66–2.75 Å, 0.0 μB", "r²SCAN in the perfect crystal": "4 Se at 2.63 Å, 0.0 μB", "binding_eV": {"r²SCAN": 0.35}}, "−1": {"r²SCAN at the core": "1 Zn + 4 Se at 2.58–3.15 Å, 1.0 μB, but not stable while the clean core is neutral, so the core itself may hold these carriers", "r²SCAN in the perfect crystal": "not calculated"}, "−2": {"r²SCAN at the core": "1 Zn + 2 Se at 2.44–2.91 Å, 0.0 μB, but not stable while the clean core is neutral, so the core itself may hold these carriers", "r²SCAN in the perfect crystal": "leaves electrons in a band"}}, "charge_levels": {"about": "Transitions between the charges that count, in eV above the perfect crystal's valence edge, so with no shallow, hydrogen-like ones. HSE06 has only the charges that r²SCAN makes stable, or nearly so, in or near its gap, at the core or in the crystal. The core's are given only within the window in which the clean core stays neutral, as judged by the clean array's bands and by opening or forming a bond to trap two carriers, with like trials of one. Here it's narrowed by a deeper trap, which separate runs found by relaxing a guest's charged form without the guest.", "r²SCAN": {"crystal's_gap": 1.88, "in_the_perfect_crystal": "none found", "window": [0.12, 1.77], "at_the_core": "none found", "binding_eV_with_the_Fermi_level_at_the_window's_ends": [0.35, 0.35]}, "HSE06": {"crystal's_gap": 2.42, "in_the_perfect_crystal": "none found", "window": [0.4, 2.31], "at_the_core": "none found", "binding_eV_with_the_Fermi_level_at_the_window's_ends": [0.43, 0.43]}}, "by_place": {"about": "r²SCAN's binding at each unlike place that it relaxed, with the charge 0 there and in the perfect crystal.", "columns": ["x from the core's middle (Å)", "y", "the clean site's volume (% over the crystal's)", "nearest atoms", "binding (eV)"], "rows": [[2.8, 0.1, 0.1, "4 Se at 2.66–2.75 Å", 0.35], [2.7, 0.1, 0.1, "4 Se at 2.64–2.74 Å", 0.31], [-1.1, 0.2, 11.8, "3 Se at 2.49–2.67 Å", 0.22], [-1.2, 0.1, 11.8, "3 Se at 2.48–2.73 Å", 0.17], [-2.1, 3.6, -1.8, "4 Se at 2.61–2.68 Å", 0.03], [9.8, -9.7, 0.2, "4 Se at 2.63–2.64 Å", 0.01, "between the dislocations"]]}, "structures_in_r²SCAN": {"about": "Of the main states. Atoms are given in Å from the guest, with z along the line, and at the core y normal to {111}. The crystal's nearest neighbours are 2.45 Å apart. A Löwdin charge depends on its basis, and suits only a comparison of the two places.", "clean_core": {"period_ang": 4.01, "in_8.01_ang_of_line": {"rings_of_3_4_5_or_7_atoms": {}, "atoms_without_their_four_usual_neighbours": {"Se bonded to 3 Zn": 2, "Zn bonded to 3 Se": 2}}, "shortest_and_longest_bonds_ang": {"Zn–Se": [2.31, 2.59]}, "least_and_greatest_bond_angle_deg": [86, 135]}, "at_the_core": {"ang_from_the_core's_middle": 2.8, "clean_site's_Voronoi_volume_percent_over_the_crystal's": 0.1, "clean_site's_neighbours": {"Se": 4}, "electron's_potential_energy_at_the_clean_site_over_the_far_atoms'_eV": 0.13, "nearest_atoms": "4 Se at 2.66–2.75 Å", "ang_off_its_site": 0.33, "host_atoms_that_moved_over_0.3_bonds": 0, "Lowdin_charge_e": 1.06, "moment_added_to_the_cell_muB": 0.0, "atoms": ["Hg 0.00 0.00 0.00", "Se 1.29 -0.89 2.15", "Se 1.27 -0.92 -2.16", "Se -2.36 -0.77 -1.15", "Se -0.14 2.48 1.17", "Zn -3.54 0.13 0.73", "Zn -1.37 3.30 -0.72", "Se -0.15 2.32 -2.92", "Se -2.21 -0.70 2.93", "Zn 3.51 -0.02 -1.77", "Zn 1.26 -3.31 1.75", "Zn -2.26 -3.20 -0.83", "Zn 2.18 3.25 0.87", "Zn -0.03 0.03 4.06", "Zn -0.05 0.01 -4.06", "Zn 3.55 -0.01 2.29", "Zn 1.27 -3.35 -2.31", "Se 3.35 2.40 -1.21", "Se -1.06 -4.02 1.25"]}, "in_the_perfect_crystal": {"nearest_atoms": "4 Se at 2.63 Å", "ang_off_its_site": 0.0, "host_atoms_that_moved_over_0.3_bonds": 0, "Lowdin_charge_e": 1.1, "moment_added_to_the_cell_muB": 0.0, "relaxation_volume_from_the_cell's_pressure_ang3": 11.8, "atoms": ["Hg 0.00 0.00 0.00", "Se 1.24 -0.88 -2.15", "Se 1.24 -0.88 2.15", "Se 0.00 2.63 0.00", "Se -2.48 -0.88 0.00", "Zn 0.00 0.00 -4.05", "Zn 0.00 0.00 4.05", "Zn 2.34 3.31 0.00", "Zn 3.52 0.00 -2.03", "Zn 3.52 0.00 2.03", "Zn -2.34 -3.32 0.00", "Zn -1.17 3.31 -2.03", "Zn 1.17 -3.32 -2.03", "Zn -1.17 3.31 2.03", "Zn -3.52 0.00 -2.03", "Zn 1.17 -3.32 2.03", "Zn -3.52 0.00 2.03"]}}, "notes_on_the_results": {"doubts": ["Atoms over two bonds from the defect moved by up to 0.7 Å, so the core has shifted or been rebuilt, and the value holds for one defect in each 16 Å of line."]}, "run_times": ["r²SCAN relaxation of the host alone in the dipole's cell, with a search for lower electronic states, in our DFT code (576 atoms): 44 s on one H100.", "a search of a defect's sites and shapes, with the learned potential PET-MAD, 2 runs (576 atoms): 192 to 291 s each on 16 vCPUs (AMD EPYC 9755).", "r²SCAN relaxation of the defect in the dipole's cell, with a search for lower electronic states, in our DFT code, 27 runs (576 atoms): 45 to 267 s each on one H100.", "relaxations with a learned potential, and not DFT, 8 runs (576 atoms): 4 to 10 s each on one shared H100.", "r²SCAN relaxation of the host after the guest has left, in the dipole's cell, with a search for lower electronic states, in our DFT code, 8 runs (576 atoms): 42 to 66 s each on one H100.", "HSE06 single point of the defect in the dipole's cell, with a search for lower electronic states, in our DFT code, 4 runs (576 atoms): 99 to 103 s each on one H100.", "HSE06 single point of the host alone in the dipole's cell, with a search for lower electronic states, in our DFT code (576 atoms): 98 s on one H100.", "r²SCAN relaxation of carriers that the clean core traps, in the dipole's cell, with a search for lower electronic states, in our DFT code, 8 runs (576 atoms): 47 to 140 s each on one H100.", "dielectric-dependent r²SCAN hybrid single point of the defect in the dipole's cell, with a search for lower electronic states, in our DFT code (576 atoms): 144 s on one H100.", "dielectric-dependent r²SCAN hybrid single point of the host alone in the dipole's cell, with a search for lower electronic states, in our DFT code (576 atoms): 144 s on one H100.", "r²SCAN relaxation of the host alone in the perfect supercell, with a search for lower electronic states, in our DFT code (576 atoms): 46 s on one H100.", "r²SCAN relaxation of the defect in the perfect supercell, with a search for lower electronic states, in our DFT code, 4 runs (576 atoms): 45 to 56 s each on one H100.", "HSE06 single point of the defect in the perfect supercell, with a search for lower electronic states, in our DFT code (576 atoms): 103 s on one H100.", "HSE06 single point of the host alone in the perfect supercell, with a search for lower electronic states, in our DFT code (576 atoms): 96 s on one H100.", "dielectric-dependent r²SCAN hybrid single point of the defect in the perfect supercell, with a search for lower electronic states, in our DFT code (576 atoms): 138 s on one H100.", "dielectric-dependent r²SCAN hybrid single point of the host alone in the perfect supercell, with a search for lower electronic states, in our DFT code (576 atoms): 143 s on one H100."]}